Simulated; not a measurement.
{"title": "Al (second layer) + Ge (top layer) → Al (top layer) + Ge (second layer), on Ge(001)-2×1", "sort": "direct exchange between the top two layers", "process": "epitaxy on Ge from the vapour, or its doping, pretreatment or contamination", "equation": "Al (second layer) + Ge (top layer) → Al (top layer) + Ge (second layer)", "surface": "Ge(001)-2×1: rows of dimers, eight to a cell. It is clean.", "series": [{"series": "direct exchange between the top two layers, as the dopant changes (crystal: Ge; face: (001)-2×1; cover: none)", "what_changes": "the dopant", "here": "Al"}, {"series": "direct exchange between the top two layers, as the crystal changes (dopant: Al; face: (001)-2×1; cover: none)", "what_changes": "the crystal", "here": "Ge"}], "method": {"slab": "The slab has 7 atomic layers, and was built at the bulk's r²SCAN+rVV10 lattice constants. Its lowest two layers are held, as is the underside's ending of H. The top's reconstruction and cover were chosen, and weren't tested against others. For this record DFT relaxed all but the 64 held atoms of the slab's 144 (AlGe₁₁₁H₃₂), in a periodic cell of 16.00 by 16.00 Å at 90° (2.56 nm²) that is 22.5 Å high.", "dft": "Plane-wave PAW DFT in our DFT code, with a cutoff of 510 eV (around which the plane waves fade out), the single k-point (0.25, 0.25), Gaussian smearing of 0.02 eV and a dipole correction. Structures were converged on r²SCAN+rVV10's own forces, to 0.03 eV/Å unless a doubt says otherwise, by our optimiser, in which a learned potential only chooses the next point. Each energy is then a single point with a search for lower electronic states, magnetic ones included. The values in HSE06-D3(BJ), rev-vdW-DF2 and RPBE are such single points on r²SCAN+rVV10's structures, and not those methods' own minima or saddles. RPBE has no dispersion term, so can put a state that dispersion binds, as it does a large adsorbed molecule, far too high.", "search": "Paths were searched with the potential PET-MAD (PET-MAD-S 1.6, learned from r²SCAN without spin), with D3(BJ) added. It relaxed 32 chains of images to 2 given ends, and found 32 paths, repeats included. 7 of the lowest paths were then tried in DFT. The record gives one that runs downhill from the gas if there is one, and otherwise the lowest, preferring those without side reactions. Each saddle has a negative curvature in DFT, and was followed down on both sides. A lower path, or another reaction altogether, may exist.", "zero_point_terms": "They are harmonic, from the vibrations of 7 atoms at and around the reacting bonds, with all the others held. Each is for r²SCAN+rVV10's own states, and needn't suit a method whose value is between others.", "warnings": "The optimiser's points go through the program's interface for dynamics, which can warn of a trajectory's energy whenever the search jumps to an unrelated structure. A real change of electronic state at a given structure shows against its single point, and is then listed as a doubt."}, "known_errors": ["This sort of step hasn't been checked against measurements. Where 17 of our saddles' energies from the gas were set against experiments, mostly for small molecules on silicon and metals, r²SCAN+rVV10 was off by 0.38 eV on average (70% of their mean size), and too low in 16. On the same structures the error was 0.30 eV (55%) in rev-vdW-DF2, 0.28 eV (51%) in RPBE.", "In 94 random steps of this kind, a second search with two to four times the tries found a path more than 0.1 eV lower, or one with no barrier, in 6, where barriers averaged 1.0 eV. Six slower ones hadn't ended, and neither search can find a mechanism that wasn't among its routes.", "On our structures, mostly of non-metals, VASP's single points repeated 133 of r²SCAN+rVV10's barriers to 0.008 eV on average (1% of their mean size), and 159 reaction energies to 0.012 eV (1%). A finer k-mesh moved such values by under 0.01 eV on average (under 1%), and by 0.17 eV at most.", "Energies are electronic ones, extrapolated to no smearing, with no zero-point, thermal or entropy terms and no spin–orbit coupling. They hold for this slab and coverage, and the slab's size wasn't varied for this case."], "doubts": ["Some of these results are doubtful; see the notes after them."], "reacting_bonds": {"site_and_mechanism": "the two bonded atoms swap places directly, with no adatom or vacancy to help"}, "outcome": "Three saddles were found on the path.", "values": [{"quantity": "barrier", "definition": "The energy of saddle 3 less that of the surface before the step. It's the path's largest rise from a minimum to a later saddle.", "eV": {"r²SCAN+rVV10": 1.38, "HSE06-D3(BJ)": 1.47, "rev-vdW-DF2": 0.88, "RPBE": 0.79}, "agreement": "The slab's 3 methods with dispersion span 0.59 eV, or 43% of r²SCAN+rVV10's value.", "zero_point_term_to_add_eV": {"r²SCAN+rVV10": -0.04}}, {"quantity": "reverse barrier", "definition": "The energy of saddle 3 less that of the path's end. It's the largest such rise on the way back from the path's end.", "eV": {"r²SCAN+rVV10": 1.76, "HSE06-D3(BJ)": 1.85, "rev-vdW-DF2": 1.2, "RPBE": 1.11}, "agreement": "The slab's 3 methods with dispersion span 0.65 eV, or 37% of r²SCAN+rVV10's value.", "zero_point_term_to_add_eV": {"r²SCAN+rVV10": -0.04}}, {"quantity": "reaction energy", "definition": "The energy of the path's end less that of the surface before the step. It's negative where the step releases energy. The product is the minimum in which this path ends, and may not be the lowest.", "eV": {"r²SCAN+rVV10": -0.38, "HSE06-D3(BJ)": -0.37, "rev-vdW-DF2": -0.32, "RPBE": -0.33}, "agreement": "The slab's 3 methods with dispersion agree on the sign, and span 0.06 eV, or 16% of r²SCAN+rVV10's value. RPBE, without dispersion, has the same sign as r²SCAN+rVV10.", "zero_point_term_to_add_eV": {"r²SCAN+rVV10": 0.0}}], "rate_constants": {"about": "log₁₀ of rates in s⁻¹ over one saddle at one site, by harmonic transition-state theory. Each takes its method's energies, and r²SCAN+rVV10's quantum vibrations of the atoms that the zero-point terms cover, with those under 50 cm⁻¹ raised to that. The spread is that of the methods with dispersion. It isn't the whole error, since tunnelling, other paths, anharmonic motion and the other atoms' entropy are left out. None is given where a barrier is too low for the theory, or from a molecule that the method binds by under 3kT. They haven't been checked against measurements, and aren't rates of growth or etching.", "tables": [{"of": "From the surface before the step over saddle 3.", "rates": [{"celsius": 300, "log10_per_second": {"r²SCAN+rVV10": 1.6, "HSE06-D3(BJ)": 0.8, "rev-vdW-DF2": 6.0, "RPBE": 6.8}, "spread_in_decades": 5.2}, {"celsius": 400, "log10_per_second": {"r²SCAN+rVV10": 3.4, "HSE06-D3(BJ)": 2.7, "rev-vdW-DF2": 7.2, "RPBE": 7.8}, "spread_in_decades": 4.5}, {"celsius": 500, "log10_per_second": {"r²SCAN+rVV10": 4.8, "HSE06-D3(BJ)": 4.1, "rev-vdW-DF2": 8.0, "RPBE": 8.6}, "spread_in_decades": 3.9}]}, {"of": "Backwards from the path's end over saddle 3.", "rates": [{"celsius": 300, "log10_per_second": {"r²SCAN+rVV10": -1.6, "HSE06-D3(BJ)": -2.3, "rev-vdW-DF2": 3.3, "RPBE": 4.1}, "spread_in_decades": 5.6}, {"celsius": 400, "log10_per_second": {"r²SCAN+rVV10": 0.7, "HSE06-D3(BJ)": 0.1, "rev-vdW-DF2": 4.9, "RPBE": 5.5}, "spread_in_decades": 4.8}, {"celsius": 500, "log10_per_second": {"r²SCAN+rVV10": 2.4, "HSE06-D3(BJ)": 1.9, "rev-vdW-DF2": 6.1, "RPBE": 6.6}, "spread_in_decades": 4.2}]}]}, "notes": ["Where two minima follow each other on the path, the saddle between them wasn't located. They can differ in conformation or in bonding.", "HSE06-D3(BJ)'s values are less sure, since the program warned of saddle 2 and saddle 3 (gap may close)."], "states": {"about": "All of these are r²SCAN+rVV10's, unless a key names another method. An atom's number is its place in the cell, and a bonded neighbour is any atom within about 1.3 times the sum of the covalent radii, which at a saddle can be a mere contact. Energies count from the surface before the step, with any arriving gas far away. An imaginary wavenumber is from DFT's curvature along a direction that the optimiser's model gave, so its size is a lower limit. Bader's charges are left out where their basins were doubtful, and on a slab with covalent bonds between like atoms, where their signs can mislead. Löwdin's are on another scale, and are too positive by the electrons that their orbitals miss, as their mean shows. Atoms' moments are Hirshfeld's. A slab's gap and edges are those of the whole thin slab at its k-points, surface states and underside included, so they aren't the material's own. Those points omit Γ, so they can overstate even the slab's gap, and serve only to compare states. The dipole is the whole cell's, and is positive where its positive end is on top.", "in_order": [{"state": "the surface before the step", "is": "a minimum", "energy_eV": 0.0, "bonded_neighbours_Å": {"Ge7": "Ge19 2.44, Ge8 2.45, Al23 2.46", "Al23": "Ge11 2.43, Ge7 2.46, Ge38 2.46, Ge39 2.57"}, "loewdin_charges_e": {"Ge7": -0.05, "Al23": 0.15, "mean of all atoms": 0.03}, "moments_muB": {"cell": 1.0, "Ge7": 0.45}, "gap_eV": {"r²SCAN+rVV10": 0.52, "HSE06-D3(BJ)": 0.79}, "band_edges_from_the_vacuum_eV": {"r²SCAN+rVV10": {"highest_filled": -5.03, "lowest_empty": -4.51}, "HSE06-D3(BJ)": {"highest_filled": -5.1, "lowest_empty": -4.31}}, "dipole_e_Å": -0.03}, {"state": "the path's start", "is": "a minimum", "energy_eV": 0.0}, {"state": "saddle 1", "is": "a saddle", "energy_eV": 0.1, "imaginary_wavenumber_per_cm": 115, "bonded_neighbours_Å": {"Ge7": "Ge8 2.45, Ge19 2.47, Al23 2.48", "Al23": "Ge11 2.43, Ge38 2.47, Ge7 2.48, Ge39 2.58"}, "loewdin_charges_e": {"Ge7": -0.12, "Al23": 0.17, "mean of all atoms": 0.03}, "moments_muB": {"cell": 1.0, "Ge7": 0.25, "Ge12": 0.25}, "gap_eV": {"r²SCAN+rVV10": 0.29, "HSE06-D3(BJ)": 0.45}, "dipole_e_Å": -0.08}, {"state": "intermediate 1", "is": "a minimum", "energy_eV": 0.0}, {"state": "saddle 2", "is": "a saddle", "energy_eV": 1.09, "imaginary_wavenumber_per_cm": 63, "bonded_neighbours_Å": {"Ge7": "Al23 2.50, Ge8 2.55, Ge11 2.78", "Al23": "Ge39 2.44, Ge38 2.49, Ge7 2.50, Ge11 2.87"}, "loewdin_charges_e": {"Ge7": 0.02, "Al23": 0.21, "mean of all atoms": 0.03}, "moments_muB": {"cell": 1.0, "Ge8": 0.17, "Ge11": 0.17, "Ge12": 0.14}, "gap_eV": {"r²SCAN+rVV10": 0.3, "HSE06-D3(BJ)": 0.48}, "dipole_e_Å": -0.06, "other_bonds_since_the_reactants": "Ge7–Ge11 formed, and Ge7–Ge19 parted"}, {"state": "intermediate 2", "is": "a minimum", "energy_eV": 0.96, "other_bonds_since_the_reactants": "Ge7–Ge11, Ge8–Al23 and Ge19–Al23 formed, and Ge7–Ge19 and Ge11–Al23 parted"}, {"state": "saddle 3", "is": "a saddle", "energy_eV": 1.38, "imaginary_wavenumber_per_cm": 49, "bonded_neighbours_Å": {"Ge7": "Ge11 2.41, Al23 2.51", "Al23": "Ge7 2.51, Ge39 2.52, Ge19 2.66, Ge38 2.73, Ge8 2.79"}, "loewdin_charges_e": {"Ge7": 0.05, "Al23": 0.11, "mean of all atoms": 0.03}, "moments_muB": {"cell": 1.0, "Ge8": 0.13}, "gap_eV": {"r²SCAN+rVV10": 0.13, "HSE06-D3(BJ)": 0.3}, "dipole_e_Å": -0.11, "other_bonds_since_the_reactants": "Ge7–Ge11, Ge8–Al23 and Ge19–Al23 formed, and Ge7–Ge8, Ge7–Ge19 and Ge11–Al23 parted"}, {"state": "intermediate 3", "is": "a minimum", "energy_eV": 0.76, "other_bonds_since_the_reactants": "Ge7–Ge11, Ge7–Ge38, Ge8–Al23, Ge11–Ge39 and Ge19–Al23 formed, and Ge7–Ge8, Ge7–Ge19, Ge11–Al23, Al23–Ge38 and Al23–Ge39 parted"}, {"state": "the path's end", "is": "a minimum", "energy_eV": -0.38, "bonded_neighbours_Å": {"Ge7": "Ge11 2.41, Ge38 2.46, Ge39 2.55, Al23 2.44", "Al23": "Ge19 2.44, Ge7 2.44, Ge8 2.47"}, "loewdin_charges_e": {"Ge7": -0.13, "Al23": 0.35, "mean of all atoms": 0.03}, "moments_muB": {"cell": 1.0, "Ge8": 0.51}, "gap_eV": {"r²SCAN+rVV10": 0.58, "HSE06-D3(BJ)": 0.91}, "dipole_e_Å": -0.04, "other_bonds_since_the_reactants": "Ge7–Ge11, Ge7–Ge38, Ge7–Ge39, Ge8–Al23 and Ge19–Al23 formed, and Ge7–Ge8, Ge7–Ge19, Ge11–Al23, Al23–Ge38 and Al23–Ge39 parted"}]}, "structures": {"about": "Positions in Å of the reacting groups and the atoms that hold them, with the vacuum along +z. The slab is periodic in its plane, so two bonded atoms may be printed a cell apart. The minima and saddles are r²SCAN+rVV10's.", "the path's start": "Ge7 8.79 3.91 15.32; Ge8 11.20 3.99 14.91; Ge11 9.03 7.97 15.02; Ge19 8.09 1.93 14.07; Al23 7.94 5.94 14.24; Ge38 5.95 5.99 12.80; Ge39 9.95 6.04 12.64", "saddle 1": "Ge7 8.70 3.84 15.61; Ge8 11.05 3.96 14.93; Ge11 8.91 7.91 14.97; Ge19 8.11 1.98 14.09; Al23 7.96 5.78 14.26; Ge38 5.97 5.97 12.81; Ge39 9.96 6.09 12.65", "saddle 2": "Ge7 8.87 5.09 16.40; Ge8 10.94 4.27 15.16; Ge11 8.80 7.79 15.74; Ge19 7.99 2.37 14.17; Al23 8.13 5.57 14.05; Ge38 6.00 5.94 12.82; Ge39 10.00 5.96 12.52", "saddle 3": "Ge7 7.30 6.44 16.11; Ge8 10.89 4.31 14.95; Ge11 8.92 7.97 15.20; Ge19 7.98 2.37 14.02; Al23 8.26 5.00 14.29; Ge38 6.10 5.92 12.89; Ge39 9.95 5.89 12.64", "the path's end": "Ge7 8.01 6.04 14.15; Ge8 11.49 4.00 15.37; Ge11 9.06 8.08 14.90; Ge19 8.01 1.95 14.15; Al23 9.05 4.00 14.99; Ge38 5.98 6.03 12.75; Ge39 10.04 5.99 12.59"}, "notes_on_the_results": {"doubts": ["The program warned of the electronic state or energy of saddle 2 (unconfirmed state)."]}, "run_times": ["a run of our DFT code that needed more memory, 8 runs (144 atoms): 410 to 1,940 s each on 16 vCPUs (AMD EPYC, Intel Xeon).", "r²SCAN+rVV10 relaxation in our DFT code, with the learned potential PET-MAD choosing the steps, 4 runs (144 atoms): 372 to 706 s each on 32 vCPUs (AMD EPYC, Intel Xeon).", "r²SCAN+rVV10 single point in our DFT code, with a search for lower electronic states, 13 runs (144 atoms): 332 to 1,388 s each on 16 vCPUs (AMD EPYC, Intel Xeon).", "search for the step's paths with the learned potential PET-MAD and D3(BJ) (144 atoms): 5,421 s on 16 vCPUs (AMD EPYC).", "r²SCAN+rVV10 relaxation in our DFT code, with the learned potential PET-MAD choosing the steps (144 atoms): 355 s on 16 vCPUs (AMD EPYC).", "r²SCAN+rVV10 search for saddles and their ends in our DFT code, with the learned potential PET-MAD choosing the steps (144 atoms): 18,660 s on 32 vCPUs (Intel Xeon).", "rev-vdW-DF2 single point in our DFT code, with a search for lower electronic states (144 atoms): 350 s on 16 vCPUs (AMD EPYC).", "RPBE single point in our DFT code, with a search for lower electronic states (144 atoms): 300 s on 16 vCPUs (AMD EPYC).", "HSE06-D3(BJ) single point in our DFT code, with a search for lower electronic states (144 atoms): 33 s on one H200.", "rev-vdW-DF2 single points on 4 structures in our DFT code, with a search for lower electronic states (144 atoms): 1,334 s on 16 vCPUs (AMD EPYC).", "RPBE single points on 4 structures in our DFT code, with a search for lower electronic states (144 atoms): 1,704 s on 16 vCPUs (Intel Xeon).", "HSE06-D3(BJ) single points on 4 structures in our DFT code, with a search for lower electronic states (144 atoms): 135 s on one H200.", "r²SCAN+rVV10 force constants by finite differences in our DFT code, 3 runs (144 atoms): 1,033 to 1,993 s each on 32 vCPUs (AMD EPYC, Intel Xeon).", "r²SCAN+rVV10 force constants by finite differences in our DFT code, 2 runs (144 atoms): 2,606 to 2,868 s each on 16 vCPUs (AMD EPYC)."]}